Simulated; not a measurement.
{"formula": "ZnFe2Cl8", "space_group": "C2/m", "property": "magnetic ground state among collinear orders", "method": {"name": "r²SCAN+U+rVV10 (U = 2.5 eV on Fe)", "program": "dft", "known_error": "On oxides and halides with a U in our tests, it told rightly whether a magnet has a net moment or is an antiferromagnet in 158 of 184, missed measured ordered moments by 0.3 μB on average, and gave an order to 10 of 11 that really have none. Its competing phases and elements may have used any of our builds. Put on one zero, their energies agreed within 0.13 meV per atom in nine of ten, but about one magnetic run in fifty ended in another state."}, "notes": ["The moments are spins alone, and a site's is that within a sphere whose radius is about 0.4 of its atom's shortest bond.", "A label such as Cl1 counts that element's sites, in the structure's order.", "In our tests on five chlorides and bromides, the gap in r²SCAN with a U was up to 1.5 eV too narrow."], "caution": "Some of these results are doubtful; see the notes after them.", "structure": {"cell": {"a": 12.719, "b": 7.35, "c": 5.948, "beta": 92.54}, "sites": [["Zn", "2a", 0, 0, 0], ["Fe", "4i", 0.1729, 0, 0.6196], ["Cl", "4i", 0.166, 0, 0.2454], ["Cl", "4i", 0.3359, 0, 0.7293], ["Cl", "8j", 0.0813, 0.2297, 0.7662]], "relaxed_in": "r²SCAN+U+rVV10 (U = 2.5 eV on Fe)", "starting_structure": "a calculated one from the Alexandria database"}, "values": {"magnetic_order": "antiferromagnetic", "kind_of_order_is_decided_in_this_method": true, "net_moment_μB_per_formula_unit": 0.0, "site_moments_μB": {"Fe": [3.85, -3.85], "Cl1": [0.12, -0.12], "Cl2": [0.2, -0.2], "Cl3": [0.13, -0.13]}, "list_of_orders": [{"order": "the ground state's order (spins opposed in all of the Fe–Fe pairs at 4.43 Å, all at 4.55 Å and none at 5.95 Å)", "energy_meV_per_magnetic_atom": -8.0}, {"order": "spins opposed in half of the Fe–Fe pairs at 4.43 Å, all at 4.55 Å and none at 5.95 Å", "energy_meV_per_magnetic_atom": -7.8}, {"order": "spins opposed in all of the Fe–Fe pairs at 4.43 Å, none at 4.55 Å and none at 5.95 Å", "energy_meV_per_magnetic_atom": -7.6}, {"order": "spins opposed in none of the Fe–Fe pairs at 4.43 Å, all at 4.55 Å and all at 5.95 Å", "energy_meV_per_magnetic_atom": -7.6}, {"order": "parallel spins", "energy_meV_per_magnetic_atom": 0}]}, "ground_state": {"method": "r²SCAN+U+rVV10", "program": "dft", "energy_above_hull_meV_per_atom": 72}, "notes_on_the_results": {"notes": ["By their coarse meshes of k-points, the list's energies can be several meV off.", "The crystal's relaxation moved far from the starting structure.", "Spins are opposed in all of the Fe–Fe pairs at 4.43 Å and in all at 4.56 Å. The spins form alternating (110) layers, 2.2 to 4.2 Å apart.", "This is the lowest state found from 18 collinear starts. The list's distances and energies, per Fe, are from rougher runs with fewer k-points, on the structure relaxed from parallel spins. With the two compared states relaxed and with the full k-points, this state lies 8.2 meV per Fe below parallel spins. The list leaves out further states, from −6.9 up."]}}